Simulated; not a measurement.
{"formula": "Y4FeGa6Ge6", "space_group": "Im-3m", "property": "altermagnetism and spin splitting", "method": {"name": "r²SCAN", "program": "dft", "known_error": "Its classing of a given order agreed with a second analysis for all 137 antiferromagnets in our tests, so it is as sure as the calculated order and structure."}, "notes": ["In the calculated order, spins are opposed in all of the Fe–Fe pairs at 7.44 Å and in none at 8.59 Å. The real crystal's pattern can be another.", "The remaining notes are on the crystal's structure and ground state.", "r²SCAN puts the magnetic metals Cr, Fe and Co too low in energy beside many of their compounds, so one that has been made can seem unstable, most of all where that element is among its competing phases.", "r²SCAN can give a metal moments that are too large, or that the real one lacks, and can choose the wrong order."], "structure": {"cell": {"a": 8.594}, "sites": [["Y", "8c", 0.25, 0.25, 0.25], ["Fe", "2a", 0, 0, 0], ["Ga", "12d", 0.25, 0, 0.5], ["Ge", "12e", 0.2916, 0, 0]], "relaxed_in": "r²SCAN", "starting_structure": "a calculated one from the Materials Project"}, "values": {"is_altermagnet": false, "largest_spin_moment_within_a_sphere_μB": 2.38}, "ground_state": {"method": "r²SCAN", "program": "dft", "energy_above_hull_meV_per_atom": 79, "magnetic_order": "antiferromagnetic"}, "notes_on_the_results": {"notes": ["It isn't an altermagnet, since a translation takes one spin's atoms to the other's, which makes the two spins' bands the same at every k-point. None of the orders that were searched is one."]}}